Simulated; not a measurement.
{"formula": "HfSe3", "space_group": "P2_1/m", "property": "point defect", "of": {"defect": "S on Se's site", "site": ["Se", "2e", 0.7372, 0.25, 0.4469]}, "method": {"name": "HSE06 supercell at one k-point, with the atoms held where r²SCAN+rVV10 left them after a search in PBEsol, and corrected for its size", "program": "VASP 6.6.1, with our DFT code for the band gap and the permittivities, and pydefect 0.10.1 for the correction", "known_error": "This sort of defect wasn't checked systematically, but donors' levels deeper than 0.1 eV were 0.3 eV from measured ones on average, and anion vacancies' 0.5 eV."}, "notes": ["Charges from +2 to −2 were calculated, in a supercell of 48 atoms whose images lie 10.3 Å apart. There, at one mean-value k-point, away from Γ, VASP relaxed 15 defect structures with PBEsol, and then, with r²SCAN+rVV10, the best at each charge that the defect held. A relaxation stops, often at its first step in the second functional, once it is predicted to gain under 4 meV more in the first or 8 meV in the second, and that gain is counted. One that runs out of steps may have up to 50 meV left. The size correction (after Kumagai and Oba) uses a static permittivity of 6.7 to 16.5 by axis. Of three sites it is on the one that is lowest at a charge of 0, by 0.12 and 0.13 eV in PBEsol. Its other charges were started only there, and on another site its levels may differ.", "An electron that might trap itself beside it wasn't sought. Only the nearest neighbours are listed, so longer bonds may be left out.", "The remaining notes are on the crystal's structure and ground state.", "With spin–orbit coupling a gap in r²SCAN+rVV10 is usually too narrow, so it needn't be nearer the real one than the gap without."], "caution": "The crystal's structure or ground state is in some doubt; see the notes after the results.", "values": {"host_band_gap_eV": 0.94, "stable_charges": [0], "transition_levels": []}, "structure": {"cell": {"a": 5.404, "b": 3.726, "c": 9.464, "beta": 97.66}, "sites": [["Hf", "2e", 0.214, 0.25, 0.3435], ["Se", "2e", 0.047, 0.25, 0.8259], ["Se", "2e", 0.6117, 0.25, 0.8307], ["Se", "2e", 0.7372, 0.25, 0.4469]], "relaxed_in": "r²SCAN+rVV10", "starting_structure": "a calculated one from the Materials Project"}, "ground_state": {"method": "r²SCAN+rVV10", "program": "our DFT code", "energy_above_hull_meV_per_atom": 0, "magnetic_order": "none"}, "notes_on_the_results": {"notes": ["VASP then ran HSE06 on one of the defect's structures and on the perfect cell, with the atoms held. Those are the states that were stable in r²SCAN or might become so, and the hybrid hasn't tested any other charge. The valence-band top is the perfect cell's highest level, moved by r²SCAN's step from its k-point to the true top, and the gap of 0.9 eV is HSE06's by our DFT code. These values leave out spin–orbit coupling, which narrows the ground state's gap by 0.11 eV.", "The defect is neutral at every Fermi level, with no level found in the gap. No positive state was found to be stable in the gap. No negative state was found to be stable in the gap.", "Counting from the valence-band top, the study from r²SCAN+rVV10's energies, in the same gap, has no level in the gap.", "At a charge of 0, it has 4 Hf at 2.60 to 2.85 Å, where Se had 4 Hf at 2.71 to 2.88 Å.", "The remaining notes are on the crystal's structure and ground state.", "At its size, the gap in r²SCAN+rVV10 is typically 20 to 40% too narrow, by our tests, and can be under half the real one."]}, "run_times": {"this_property": ["Our DFT code, r²SCAN single point, 2 runs (8 atoms): 7 s (48 k-points) and 14 s (210 k-points) on 4 vCPUs (AMD EPYC).", "Our DFT code, r²SCAN single point with band energies (8 atoms, 126 k-points, bands at 191 k-points): 7 s on 16 vCPUs (AMD EPYC).", "Our DFT code, r²SCAN single point with band energies, 3 runs (8 atoms): from 10 s (126 k-points, bands at 19 k-points) to 12 s (126 k-points, bands at 24 k-points) on 4 vCPUs (AMD EPYC), summing to 33 s.", "Our DFT code, HSE06 single point with band energies (8 atoms, 80 k-points, bands at 4 k-points): 2.0 min on 16 vCPUs (Intel Xeon).", "Our DFT code, r²SCAN DFPT Γ-point phonons, permittivity and Born charges with their ground state (8 atoms, 126 k-points, 840-point k-mesh for the density and further k-points of its own for the field's response): 11 min on 16 vCPUs (AMD EPYC).", "pydefect, finite-size charge corrections, 12 runs: 1 to 2 s each on 4 vCPUs (AMD EPYC), summing to 23 s.", "Its runs, timed or not, include those on the perfect crystal, and the semilocal search for the defect's structures."]}}